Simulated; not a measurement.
{"series": "addition to dangling bonds, as the reaction changes (crystal: Si; face: (001)-2×1; cover of the other sites: none; at the two atoms of one dimer (bare Si and bare Si))", "what_changes": "the reaction", "about": "These values are gathered from the members' own records, and the series may have further members that aren't given here. A pair of members is compared in the methods that have both. The methods disagree on it if two put it in opposite orders, each by more than any stated margin, and it's otherwise too close to tell if one is within that margin. Signs are counted likewise. A percentage is null where the mean size is within the margin. Agreement between methods doesn't show that they're right.", "quantities": [{"quantity": "the barrier from the lowest earlier minimum on the surface to the saddle, in eV", "methods_and_checks": ["Plane-wave PAW DFT on slabs in the DFT code, with no zero-point terms. A learned potential proposed the structures, r²SCAN+rVV10 converged them, and any other method is a single point on those. This sort of step missed our check against measurements. Against the measured activation energy of acetylene's sticking on Si(001), with zero-point terms added and the lowest of our mechanisms, r²SCAN+rVV10 was 0.50 eV too low (311% of its size). On the same structures the error was 0.48 eV (302%) in HSE06-D3(BJ), 0.41 eV (255%) in rev-vdW-DF2, 0.01 eV (6%) in RPBE. An apparent activation energy of sticking is only a rough measure of the saddle's energy from the gas. RPBE has no dispersion term, so can put a state that dispersion binds, as it does a large adsorbed molecule, far too high. The methods' agreement is therefore also counted without it."], "members": [{"member": "C₂H₂(g) → C₂H₂*", "note": "Its own record lists a doubt.", "r²SCAN+rVV10": 0.05, "HSE06-D3(BJ)": 0.08, "rev-vdW-DF2": 0.04, "RPBE": 0.0}, {"member": "C₂H₄(g) → C₂H₄*", "r²SCAN+rVV10": 0.07, "HSE06-D3(BJ)": 0.1, "rev-vdW-DF2": 0.09, "RPBE": 0.04}, {"member": "GeCl₂(g) → GeCl₂*", "note": "A path with no barrier was found."}, {"member": "GeH₂(g) → GeH₂*", "note": "A path with no barrier was found."}, {"member": "SiCl₂(g) → SiCl₂*", "note": "A path with no barrier was found."}, {"member": "SiHCl(g) → SiHCl*", "note": "A path with no barrier was found."}, {"member": "SiH₂(g) → SiH₂*", "note": "A path with no barrier was found."}, {"member": "SnCl₂(g) → SnCl₂*", "note": "A path with no barrier was found."}], "agreement": {"margin": 0.03, "all methods but RPBE": {"on_each_member's_sign": {"agree": 2, "disagree": 0}, "on_each_pair's_order": {"agree": 0, "disagree": 0, "too_close_to_tell": 1}}, "all methods": {"on_each_member's_sign": {"agree": 1, "disagree": 0, "too_close_to_tell": 1}, "on_each_pair's_order": {"agree": 0, "disagree": 0, "too_close_to_tell": 1}}, "HSE06-D3(BJ) against r²SCAN+rVV10": {"on_each_member's_sign": {"agree": 2, "disagree": 0}, "on_each_pair's_order": {"agree": 0, "disagree": 0, "too_close_to_tell": 1}, "mean_difference": 0.03, "mean_absolute_difference_as_percent_of_the_mean_size": 50.0, "mean_absolute_difference_in_changes_between_members_as_percent_of_their_mean_size": null}, "rev-vdW-DF2 against r²SCAN+rVV10": {"on_each_member's_sign": {"agree": 2, "disagree": 0}, "on_each_pair's_order": {"agree": 0, "disagree": 0, "too_close_to_tell": 1}, "mean_difference": 0.005, "mean_absolute_difference_as_percent_of_the_mean_size": 25.0, "mean_absolute_difference_in_changes_between_members_as_percent_of_their_mean_size": null}, "RPBE against r²SCAN+rVV10": {"on_each_member's_sign": {"agree": 1, "disagree": 0, "too_close_to_tell": 1}, "on_each_pair's_order": {"agree": 0, "disagree": 0, "too_close_to_tell": 1}, "mean_difference": -0.04, "mean_absolute_difference_as_percent_of_the_mean_size": 66.7, "mean_absolute_difference_in_changes_between_members_as_percent_of_their_mean_size": null}}}, {"quantity": "the largest rise on the whole way from the reactants to the products, any desorption included, in eV", "methods_and_checks": ["Plane-wave PAW DFT on slabs in the DFT code, with no zero-point terms. A learned potential proposed the structures, r²SCAN+rVV10 converged them, and any other method is a single point on those. This sort of step missed our check against measurements. Against the measured activation energy of acetylene's sticking on Si(001), with zero-point terms added and the lowest of our mechanisms, r²SCAN+rVV10 was 0.50 eV too low (311% of its size). On the same structures the error was 0.48 eV (302%) in HSE06-D3(BJ), 0.41 eV (255%) in rev-vdW-DF2, 0.01 eV (6%) in RPBE. An apparent activation energy of sticking is only a rough measure of the saddle's energy from the gas. RPBE has no dispersion term, so can put a state that dispersion binds, as it does a large adsorbed molecule, far too high. The methods' agreement is therefore also counted without it."], "members": [{"member": "C₂H₂(g) → C₂H₂*", "note": "Its own record lists a doubt.", "r²SCAN+rVV10": 0.05, "HSE06-D3(BJ)": 0.08, "rev-vdW-DF2": 0.04, "RPBE": 0.0}, {"member": "C₂H₄(g) → C₂H₄*", "r²SCAN+rVV10": 0.07, "HSE06-D3(BJ)": 0.1, "rev-vdW-DF2": 0.09, "RPBE": 0.04}, {"member": "GeCl₂(g) → GeCl₂*", "note": "No saddle was found. Its own record lists a doubt.", "r²SCAN+rVV10": 0.0}, {"member": "GeH₂(g) → GeH₂*", "note": "No saddle was found.", "r²SCAN+rVV10": 0.0}, {"member": "SiCl₂(g) → SiCl₂*", "note": "No saddle was found.", "r²SCAN+rVV10": 0.0}, {"member": "SiHCl(g) → SiHCl*", "note": "No saddle was found.", "r²SCAN+rVV10": 0.0}, {"member": "SiH₂(g) → SiH₂*", "note": "No saddle was found. Its own record lists a doubt.", "r²SCAN+rVV10": 0.0}, {"member": "SnCl₂(g) → SnCl₂*", "note": "No saddle was found. Its own record lists a doubt.", "r²SCAN+rVV10": 0.0}], "agreement": {"margin": 0.03, "all methods but RPBE": {"on_each_member's_sign": {"agree": 2, "disagree": 0}, "on_each_pair's_order": {"agree": 0, "disagree": 0, "too_close_to_tell": 1}}, "all methods": {"on_each_member's_sign": {"agree": 1, "disagree": 0, "too_close_to_tell": 1}, "on_each_pair's_order": {"agree": 0, "disagree": 0, "too_close_to_tell": 1}}, "HSE06-D3(BJ) against r²SCAN+rVV10": {"on_each_member's_sign": {"agree": 2, "disagree": 0}, "on_each_pair's_order": {"agree": 0, "disagree": 0, "too_close_to_tell": 1}, "mean_difference": 0.03, "mean_absolute_difference_as_percent_of_the_mean_size": 50.0, "mean_absolute_difference_in_changes_between_members_as_percent_of_their_mean_size": null}, "rev-vdW-DF2 against r²SCAN+rVV10": {"on_each_member's_sign": {"agree": 2, "disagree": 0}, "on_each_pair's_order": {"agree": 0, "disagree": 0, "too_close_to_tell": 1}, "mean_difference": 0.005, "mean_absolute_difference_as_percent_of_the_mean_size": 25.0, "mean_absolute_difference_in_changes_between_members_as_percent_of_their_mean_size": null}, "RPBE against r²SCAN+rVV10": {"on_each_member's_sign": {"agree": 1, "disagree": 0, "too_close_to_tell": 1}, "on_each_pair's_order": {"agree": 0, "disagree": 0, "too_close_to_tell": 1}, "mean_difference": -0.04, "mean_absolute_difference_as_percent_of_the_mean_size": 66.7, "mean_absolute_difference_in_changes_between_members_as_percent_of_their_mean_size": null}}}, {"quantity": "the saddle's energy from the gas, in eV", "methods_and_checks": ["Plane-wave PAW DFT on slabs in the DFT code, with no zero-point terms. A learned potential proposed the structures, r²SCAN+rVV10 converged them, and any other method is a single point on those. This sort of step missed our check against measurements. Against the measured activation energy of acetylene's sticking on Si(001), with zero-point terms added and the lowest of our mechanisms, r²SCAN+rVV10 was 0.50 eV too low (311% of its size). On the same structures the error was 0.48 eV (302%) in HSE06-D3(BJ), 0.41 eV (255%) in rev-vdW-DF2, 0.01 eV (6%) in RPBE. An apparent activation energy of sticking is only a rough measure of the saddle's energy from the gas. RPBE has no dispersion term, so can put a state that dispersion binds, as it does a large adsorbed molecule, far too high. The methods' agreement is therefore also counted without it."], "members": [{"member": "C₂H₂(g) → C₂H₂*", "note": "Its own record lists a doubt.", "r²SCAN+rVV10": -0.67, "HSE06-D3(BJ)": -0.66, "rev-vdW-DF2": -0.58, "RPBE": -0.17}, {"member": "C₂H₄(g) → C₂H₄*", "r²SCAN+rVV10": -0.79, "HSE06-D3(BJ)": -0.77, "rev-vdW-DF2": -0.66, "RPBE": -0.16}, {"member": "GeCl₂(g) → GeCl₂*", "note": "A path with no barrier was found."}, {"member": "GeH₂(g) → GeH₂*", "note": "A path with no barrier was found."}, {"member": "SiCl₂(g) → SiCl₂*", "note": "A path with no barrier was found."}, {"member": "SiHCl(g) → SiHCl*", "note": "A path with no barrier was found."}, {"member": "SiH₂(g) → SiH₂*", "note": "A path with no barrier was found."}, {"member": "SnCl₂(g) → SnCl₂*", "note": "A path with no barrier was found."}], "agreement": {"margin": 0.03, "all methods but RPBE": {"on_each_member's_sign": {"agree": 2, "disagree": 0}, "on_each_pair's_order": {"agree": 1, "disagree": 0}}, "all methods": {"on_each_member's_sign": {"agree": 2, "disagree": 0}, "on_each_pair's_order": {"agree": 0, "disagree": 0, "too_close_to_tell": 1}}, "HSE06-D3(BJ) against r²SCAN+rVV10": {"on_each_member's_sign": {"agree": 2, "disagree": 0}, "on_each_pair's_order": {"agree": 1, "disagree": 0}, "mean_difference": 0.015, "mean_absolute_difference_as_percent_of_the_mean_size": 2.1, "mean_absolute_difference_in_changes_between_members_as_percent_of_their_mean_size": 8.3}, "rev-vdW-DF2 against r²SCAN+rVV10": {"on_each_member's_sign": {"agree": 2, "disagree": 0}, "on_each_pair's_order": {"agree": 1, "disagree": 0}, "mean_difference": 0.11, "mean_absolute_difference_as_percent_of_the_mean_size": 15.1, "mean_absolute_difference_in_changes_between_members_as_percent_of_their_mean_size": 33.3}, "RPBE against r²SCAN+rVV10": {"on_each_member's_sign": {"agree": 2, "disagree": 0}, "on_each_pair's_order": {"agree": 0, "disagree": 0, "too_close_to_tell": 1}, "mean_difference": 0.565, "mean_absolute_difference_as_percent_of_the_mean_size": 77.4, "mean_absolute_difference_in_changes_between_members_as_percent_of_their_mean_size": 108.3}}}, {"quantity": "the reaction energy, in eV", "methods_and_checks": ["Plane-wave PAW DFT on slabs in the DFT code, with no zero-point terms. A learned potential proposed the structures, r²SCAN+rVV10 converged them, and any other method is a single point on those. This sort of step missed our check against measurements. Against the measured activation energy of acetylene's sticking on Si(001), with zero-point terms added and the lowest of our mechanisms, r²SCAN+rVV10 was 0.50 eV too low (311% of its size). On the same structures the error was 0.48 eV (302%) in HSE06-D3(BJ), 0.41 eV (255%) in rev-vdW-DF2, 0.01 eV (6%) in RPBE. An apparent activation energy of sticking is only a rough measure of the saddle's energy from the gas. RPBE has no dispersion term, so can put a state that dispersion binds, as it does a large adsorbed molecule, far too high. The methods' agreement is therefore also counted without it."], "members": [{"member": "C₂H₂(g) → C₂H₂*", "note": "Its own record lists a doubt.", "r²SCAN+rVV10": -3.03, "HSE06-D3(BJ)": -3.06, "rev-vdW-DF2": -2.76, "RPBE": -2.34}, {"member": "C₂H₄(g) → C₂H₄*", "r²SCAN+rVV10": -2.34, "HSE06-D3(BJ)": -2.36, "rev-vdW-DF2": -2.07, "RPBE": -1.59}, {"member": "GeCl₂(g) → GeCl₂*", "note": "Other bonds changed too, so its value isn't this step's."}, {"member": "GeH₂(g) → GeH₂*", "r²SCAN+rVV10": -3.11, "HSE06-D3(BJ)": -3.03, "rev-vdW-DF2": -2.65, "RPBE": -2.27}, {"member": "SiCl₂(g) → SiCl₂*", "r²SCAN+rVV10": -2.67, "HSE06-D3(BJ)": -2.68, "rev-vdW-DF2": -2.22, "RPBE": -1.71}, {"member": "SiHCl(g) → SiHCl*", "r²SCAN+rVV10": -3.24, "HSE06-D3(BJ)": -3.2, "rev-vdW-DF2": -2.78, "RPBE": -2.38}, {"member": "SiH₂(g) → SiH₂*", "note": "Its own record lists a doubt.", "r²SCAN+rVV10": -3.72, "HSE06-D3(BJ)": -3.66, "rev-vdW-DF2": -3.29, "RPBE": -2.97}, {"member": "SnCl₂(g) → SnCl₂*", "note": "Other bonds changed too, so its value isn't this step's."}], "agreement": {"margin": 0.03, "all methods but RPBE": {"on_each_member's_sign": {"agree": 6, "disagree": 0}, "on_each_pair's_order": {"agree": 13, "disagree": 1, "too_close_to_tell": 1}}, "all methods": {"on_each_member's_sign": {"agree": 6, "disagree": 0}, "on_each_pair's_order": {"agree": 13, "disagree": 1, "too_close_to_tell": 1}}, "HSE06-D3(BJ) against r²SCAN+rVV10": {"on_each_member's_sign": {"agree": 6, "disagree": 0}, "on_each_pair's_order": {"agree": 14, "disagree": 0, "too_close_to_tell": 1}, "mean_difference": 0.02, "mean_absolute_difference_as_percent_of_the_mean_size": 1.3, "mean_absolute_difference_in_changes_between_members_as_percent_of_their_mean_size": 9.7}, "rev-vdW-DF2 against r²SCAN+rVV10": {"on_each_member's_sign": {"agree": 6, "disagree": 0}, "on_each_pair's_order": {"agree": 13, "disagree": 1, "too_close_to_tell": 1}, "mean_difference": 0.39, "mean_absolute_difference_as_percent_of_the_mean_size": 12.9, "mean_absolute_difference_in_changes_between_members_as_percent_of_their_mean_size": 17.7}, "RPBE against r²SCAN+rVV10": {"on_each_member's_sign": {"agree": 6, "disagree": 0}, "on_each_pair's_order": {"agree": 14, "disagree": 1}, "mean_difference": 0.808, "mean_absolute_difference_as_percent_of_the_mean_size": 26.8, "mean_absolute_difference_in_changes_between_members_as_percent_of_their_mean_size": 20.4}}}]}